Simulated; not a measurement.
{"material": "Hf0.5Zr0.5O2 with Ce on 6.25% of the cation sites, as a (001) film at +3% biaxial strain", "wanted": "its permittivity, stiffness and piezoelectric constants", "series": ["Hf0.5Zr0.5O2 with 2 X on cation sites, in a cell of 32 formula units, as a (001) film at +3% strain: the element X changes", "Hf0.5Zr0.5O2 with 2 Ce on cation sites, in a cell of 32 formula units, as a (001) film: the strain changes", "Fluorite oxides with 2 Ce on cation sites, in a cell of 32 formula units, as a (001) film at +3% strain: the host changes"], "method": "Plane-wave PAW DFT in our DFT code, at 0 K, in a neutral periodic cell of 32 formula units, Hf15Zr15Ce2O64, with a smooth cutoff centred at 570 eV (510 in HSE06). Structures were searched with the learned potential PET-MAD, and relaxed on the forces of r²SCAN+rVV10. The cations are in one fixed quasi-random arrangement. The search for the tetragonal phase leans against forms in which Hf and Zr lose their eighth bond, so such a form can lie lower. The film is a bulk cell with no surfaces, whose plane is held at this strain from the same composition's stress-free polar phase (positive is tensile). It can stretch and shear out of that plane. The other phases are clamped to that plane, each in the lowest of the orientations that fit it best. One that wasn't found may last in an orientation that fits less well. Values in r²SCAN, PBEsol and LDA are each relaxed again in that functional, on its own lattice. Gaps are between the last filled and the first empty level on four k-points that include Γ, after a search for lower electronic states, and HSE06's are on the r²SCAN+rVV10 structures. Optical permittivities and Born charges are by perturbation theory, on k-points that our DFT code refines. The ions' harmonic response, the stiffness and the Berry phases are by finite differences on the k-point (¼, ¼, ¼).", "definitions": "Permittivities are relative and at fixed strain, stiffnesses are at fixed field, and piezoelectric constants are the proper ones. All are those of one domain, with no part from moving walls, hopping defects or a change of phase. Axes 1, 2 and 3 are x, y and z, which lie along or near each cell's a, b and c. In the polar phase a is the long axis, and c points along the polarisation as counted from the fluorite structure. The tetragonal phase has a cell like the fluorite's, and its fourfold axis is that of its largest shift, which is usually a. d33f is along the normal of the film, with the plane across it clamped. A mean is a third of the trace. Stiffnesses are the slopes of the stress in the strained state, and C13 is that of σ3. The effective polar frequency is that at which one vibration with all the Born charges' strength would give the ions' part of the permittivity. The shifts are means along axis 3, for a field or a strain along it, and linearity is tested only there. Coordinations are Hoppe's effective ones.", "known_errors": ["Mean errors of r²SCAN+rVV10 against measurements at room temperature, with marks that were set beforehand: monoclinic and polar fluorites' static permittivity, 17% on 4 values (mark 25%); bulk yttria-stabilised zirconia's static permittivity, 21% on 4 values (mark 20%) and 44% on 1 change with doping, which misses; doped tetragonal and cubic films' static permittivity, 41% on 6 values (mark 25%), which misses; yttria-stabilised zirconia's optical permittivity, 9% on 1 value (mark 10%).", "For HfO2 and its alloys alone, the sizes were off by these amounts: static permittivity −31 to +145% (8 values).", "For ZrO2 and its alloys alone, the sizes were off by these amounts: static permittivity −11 to +27% (6 values); optical permittivity +9% (1 value).", "Laboratories differ by up to about half on these permittivities. Stiffnesses, piezoelectric constants, strained films and uncompensated vacancies weren't checked against measurements.", "Against denser k-meshes, in one or two doped cells, the semilocal permittivities, stiffnesses and e33 moved by 0.2% at most, and the shears' e by under 2%, but the one k-point splits tetragonal HfO2's two equal principal values by up to 6%.", "In 16 polar cells VASP, along our DFT code's patterns of shifts, differed on average by 2.9% in the ions' part of ε33, 3.7% in e33 and 0.6% in C33.", "In 3 doped hafnias, the standard deviation between two or three quasi-random arrangements was 0 to 2% in the monoclinic phase's mean static permittivity, 1 to 5% in the polar one's, 18 to 39% in the tetragonal one's and 7 to 43% in e33.", "In 5 doped zirconias, the standard deviation between two or three quasi-random arrangements was 0 to 1% in the monoclinic phase's mean static permittivity, 1 to 10% in the polar one's, 2 to 7% in the tetragonal one's and 3 to 32% in e33."], "doubts": ["Some of these results are doubtful; see the notes after them."], "phases": {"polar orthorhombic (Pca2₁)": {"mean_static_permittivity": {"r²SCAN+rVV10": 28.4, "r²SCAN": 30.4, "PBEsol": 30.3, "LDA": 27.7}, "static_permittivity_normal_to_the_film": {"r²SCAN+rVV10": 29.3, "r²SCAN": 32.0, "PBEsol": 30.5, "LDA": 27.6}, "static_permittivity_11_22_33": {"r²SCAN+rVV10": [22.3, 33.7, 29.3], "r²SCAN": [22.2, 37.0, 32.0], "PBEsol": [24.0, 36.4, 30.5], "LDA": [23.2, 32.3, 27.6]}, "mean_optical_permittivity": {"r²SCAN+rVV10": 5.02, "r²SCAN": 4.98, "PBEsol": 5.49, "LDA": 5.51}, "e33_C_per_m2": {"r²SCAN+rVV10": -2.65, "r²SCAN": -2.94, "PBEsol": -2.56, "LDA": -2.56}, "e31_C_per_m2": {"r²SCAN+rVV10": -4.09, "r²SCAN": -5.34, "PBEsol": -3.95, "LDA": -2.99}, "e32_C_per_m2": {"r²SCAN+rVV10": -2.43, "r²SCAN": -2.86, "PBEsol": -2.37, "LDA": -2.07}, "e15_C_per_m2": {"r²SCAN+rVV10": -0.75, "r²SCAN": -0.92, "PBEsol": -0.75, "LDA": -0.57}, "e24_C_per_m2": {"r²SCAN+rVV10": 0.31, "r²SCAN": 0.12, "PBEsol": 0.35, "LDA": 0.47}, "d33f_pm_per_V": {"r²SCAN+rVV10": -8.23, "r²SCAN": -9.48, "PBEsol": -8.23, "LDA": -7.96}, "C11_C22_C33_GPa": {"r²SCAN+rVV10": [138, 338, 327], "r²SCAN": [29, 319, 316], "PBEsol": [142, 325, 315], "LDA": [233, 353, 326]}, "C23_C13_C12_GPa": {"r²SCAN+rVV10": [98, 37, 22], "r²SCAN": [85, -5, -22], "PBEsol": [97, 43, 27], "LDA": [109, 75, 67]}, "C44_C55_C66_GPa": {"r²SCAN+rVV10": [80, 48, 85], "r²SCAN": [76, 22, 72], "PBEsol": [75, 44, 80], "LDA": [82, 66, 96]}, "gap_eV": {"r²SCAN+rVV10": 2.23, "r²SCAN": 2.22, "PBEsol": 1.97, "LDA": 2.01, "HSE06": 3.8}, "lattice_constants_A": {"r²SCAN+rVV10": [5.428, 5.219, 5.008], "r²SCAN": [5.445, 5.231, 5.032], "PBEsol": [5.418, 5.213, 4.998], "LDA": [5.371, 5.175, 4.946]}, "what_explains_them_in_r²SCAN+rVV10": {"angles_deg": [89.6, 90.1, 90.0], "volume_per_cation_site_A3": 35.47, "density_g_per_cm3": 7.827, "by_element": {"Ce": {"coordination": 6.6, "bond_A": 2.288, "bader_charge_e": 2.42, "mean_born_charge_e": 5.47, "shift_against_O_pm_per_MV_per_cm": 1.22, "shift_against_O_pm_per_percent_of_strain": -2.14}, "Hf": {"coordination": 6.4, "bond_A": 2.145, "bader_charge_e": 2.73, "mean_born_charge_e": 5.28, "shift_against_O_pm_per_MV_per_cm": 1.03, "shift_against_O_pm_per_percent_of_strain": -1.73}, "Zr": {"coordination": 6.4, "bond_A": 2.158, "bader_charge_e": 2.69, "mean_born_charge_e": 5.35, "shift_against_O_pm_per_MV_per_cm": 1.07, "shift_against_O_pm_per_percent_of_strain": -1.7}, "O": {"coordination": 3.2, "bond_A": 2.158, "bader_charge_e": -1.35, "mean_born_charge_e": -2.66}}, "mean_stress_in_the_plane_GPa": 11.0, "anions'_mean_polar_shift_A": 0.237, "effective_polar_frequency_per_cm": 266, "ions'_part_of_the_permittivity_33": {"linear": 24.3, "between fields of ±1 MV/cm": 24.4}, "with_the_ions_clamped": {"e33_C_per_m2": 0.56, "C33_GPa": 401}, "ions'_part_of_e33_C_per_m2": {"linear": -3.21, "between strains of ±0.5%": -3.22}}}, "tetragonal (P4₂/nmc)": {"not_found": "It relaxed to a structure nearer to the monoclinic phase. It ended 0.07 Å rms from the pure monoclinic phase, with 0 atoms over 0.7 Å from its sites, and 8% of the way to the tetragonal phase."}, "monoclinic (P2₁/c)": {"orientation": "It has its long axis (when stress-free) in the film's plane and its twofold axis in the film's plane.", "mean_static_permittivity": {"r²SCAN+rVV10": 19.8, "r²SCAN": 20.3, "PBEsol": 20.7, "LDA": 19.6}, "static_permittivity_normal_to_the_film": {"r²SCAN+rVV10": 21.8, "r²SCAN": 22.3, "PBEsol": 22.9, "LDA": 21.8}, "static_permittivity's_principal_values": {"r²SCAN+rVV10": [16.9, 20.6, 21.9], "r²SCAN": [17.4, 21.2, 22.4], "PBEsol": [17.8, 21.4, 22.9], "LDA": [16.8, 20.2, 21.8]}, "mean_optical_permittivity": {"r²SCAN+rVV10": 4.83, "r²SCAN": 4.81, "PBEsol": 5.26, "LDA": 5.26}, "gap_eV": {"r²SCAN+rVV10": 2.44, "r²SCAN": 2.41, "PBEsol": 2.17, "LDA": 2.23, "HSE06": 4.04}, "lattice_constants_A": {"r²SCAN+rVV10": [5.428, 5.219, 5.119], "r²SCAN": [5.445, 5.231, 5.133], "PBEsol": [5.418, 5.213, 5.115], "LDA": [5.371, 5.175, 5.074]}, "what_explains_them_in_r²SCAN+rVV10": {"angles_deg": [90.0, 99.3, 90.0], "volume_per_cation_site_A3": 35.77, "density_g_per_cm3": 7.76, "by_element": {"Ce": {"coordination": 6.6, "bond_A": 2.256, "bader_charge_e": 2.41, "mean_born_charge_e": 5.46, "shift_against_O_pm_per_MV_per_cm": 0.71}, "Hf": {"coordination": 6.6, "bond_A": 2.134, "bader_charge_e": 2.72, "mean_born_charge_e": 5.21, "shift_against_O_pm_per_MV_per_cm": 0.65}, "Zr": {"coordination": 6.6, "bond_A": 2.148, "bader_charge_e": 2.68, "mean_born_charge_e": 5.27, "shift_against_O_pm_per_MV_per_cm": 0.68}, "O": {"coordination": 3.4, "bond_A": 2.149, "bader_charge_e": -1.34, "mean_born_charge_e": -2.63}}, "mean_stress_in_the_plane_GPa": 3.8, "effective_polar_frequency_per_cm": 331, "ions'_part_of_the_permittivity_33": {"linear": 16.9, "between fields of ±1 MV/cm": 16.9}}}}, "changes": {"from": "Hf0.5Zr0.5O2 with Ce on 6.25% of the cation sites, as a (001) film at 0% biaxial strain", "the polar phase's static permittivity normal to the film": {"r²SCAN+rVV10": 3.8, "r²SCAN": 5.7, "PBEsol": 4.0, "LDA": 2.7, "methods_agree_on_the_sign": "yes"}, "the polar phase's e33, in C/m²": {"r²SCAN+rVV10": -1.05, "r²SCAN": -1.51, "PBEsol": -1.05, "LDA": -0.86, "methods_agree_on_the_sign": "yes"}, "the polar phase's d33 with its plane clamped, in pm/V": {"r²SCAN+rVV10": -3.99, "r²SCAN": -5.73, "PBEsol": -4.1, "LDA": -3.45, "methods_agree_on_the_sign": "yes"}}, "r²SCAN+rVV10_structure_of_the_polar_phase": {"cell_A": [[10.857, 0.0, 0.0], [0.0, 10.437, 0.0], [-0.011, 0.068, 10.016]], "fractional_positions": {"Ce": "0.9901 0.9990 0.9966; 0.7596 0.4983 0.7475", "Hf": "0.9849 0.9926 0.4997; 0.0186 0.7551 0.2489; 0.9855 0.4937 0.4965; 0.0156 0.2602 0.7488; 0.7330 0.7577 0.4970; 0.7317 0.2527 0.4966; 0.5162 0.7582 0.7529; 0.5150 0.7551 0.2486; 0.4837 0.4939 0.0009; 0.4843 0.4909 0.5010; 0.5133 0.2538 0.7497; 0.2663 0.9932 0.2509; 0.2374 0.7542 0.9996; 0.2362 0.7559 0.4995; 0.2345 0.2601 0.0018", "Zr": "0.0188 0.7539 0.7452; 0.9887 0.4920 0.0032; 0.0142 0.2589 0.2550; 0.7620 0.9940 0.7470; 0.7639 0.9922 0.2535; 0.7364 0.7604 0.0061; 0.7647 0.4937 0.2483; 0.7327 0.2573 0.9992; 0.4844 0.9941 0.0014; 0.4836 0.9906 0.5007; 0.5129 0.2566 0.2498; 0.2648 0.9911 0.7519; 0.2663 0.4923 0.7490; 0.2663 0.4946 0.2519; 0.2345 0.2537 0.5010", "O": "0.8548 0.8626 0.8754; 0.8948 0.8624 0.6273; 0.8568 0.8623 0.3805; 0.8867 0.8528 0.1323; 0.9378 0.5971 0.8283; 0.8284 0.6010 0.5638; 0.9357 0.5923 0.3203; 0.8180 0.5918 0.0708; 0.8659 0.3529 0.8798; 0.8947 0.3597 0.6225; 0.8555 0.3613 0.3780; 0.8930 0.3643 0.1304; 0.9242 0.0987 0.8121; 0.8156 0.0911 0.5670; 0.9325 0.0929 0.3239; 0.8137 0.0981 0.0806; 0.6060 0.8944 0.8765; 0.6410 0.8833 0.6265; 0.6058 0.8849 0.3776; 0.6400 0.8900 0.1289; 0.6785 0.6685 0.8315; 0.5764 0.6452 0.5838; 0.6828 0.6573 0.3246; 0.5690 0.6539 0.0786; 0.6012 0.3835 0.8791; 0.6345 0.3783 0.6214; 0.6063 0.3882 0.3753; 0.6412 0.3893 0.1256; 0.6785 0.1564 0.8246; 0.5680 0.1491 0.5779; 0.6787 0.1545 0.3266; 0.5659 0.1560 0.0764; 0.3610 0.8578 0.8768; 0.3926 0.8567 0.6260; 0.3560 0.8603 0.3764; 0.3932 0.8611 0.1277; 0.4350 0.5935 0.8268; 0.3223 0.5934 0.5737; 0.4340 0.5952 0.3281; 0.3224 0.5952 0.0766; 0.3567 0.3602 0.8764; 0.3918 0.3586 0.6264; 0.3579 0.3612 0.3771; 0.3911 0.3613 0.1257; 0.4274 0.0947 0.8261; 0.3180 0.0923 0.5774; 0.4299 0.0929 0.3258; 0.3153 0.0951 0.0772; 0.1170 0.8797 0.8716; 0.1444 0.8869 0.6234; 0.1059 0.8873 0.3767; 0.1486 0.8827 0.1300; 0.1861 0.6514 0.8273; 0.0743 0.6513 0.5749; 0.1831 0.6557 0.3267; 0.0715 0.6569 0.0758; 0.1104 0.3869 0.8774; 0.1422 0.3856 0.6277; 0.1083 0.3889 0.3783; 0.1442 0.3948 0.1272; 0.1742 0.1485 0.8341; 0.0680 0.1534 0.5766; 0.1815 0.1533 0.3275; 0.0711 0.1705 0.0807"}}, "notes_on_the_results": {"doubts": ["The polar phase's softest strain has a modulus of 43 GPa in r²SCAN+rVV10, 18 GPa in r²SCAN, 39 GPa in PBEsol and 60 GPa in LDA, so the constants d that involve it are uncertain."]}, "run_times": ["one phase's search with PET-MAD, and its r²SCAN+rVV10 relaxations in our DFT code, 6 runs (96 atoms): 213 to 394 s each on 4 vCPUs (AMD EPYC).", "one phase's r²SCAN+rVV10 relaxations in our DFT code as a clamped film, with starts and steps from PET-MAD, 3 runs (96 atoms): 148 to 544 s each on 8 vCPUs (AMD EPYC, Intel Xeon).", "r²SCAN+rVV10 relaxations and responses to fields and strains, for 2 phases, in our DFT code (96 atoms): 2,379 s on 16 vCPUs (AMD EPYC 9R45).", "the phases relaxed again in r²SCAN, in our DFT code, with steps from PET-MAD (96 atoms): 422 s on 8 vCPUs (Intel Xeon).", "r²SCAN relaxations and responses to fields and strains, for 2 phases, in our DFT code (96 atoms): 2,309 s on 16 vCPUs (Intel Xeon).", "the phases relaxed again in PBEsol, in our DFT code, with steps from PET-MAD (96 atoms): 108 s on 8 vCPUs (AMD EPYC).", "PBEsol relaxations and responses to fields and strains, for 2 phases, in our DFT code (96 atoms): 1,719 s on 16 vCPUs (Intel Xeon 6975P-C).", "the phases relaxed again in LDA, in our DFT code, with steps from PET-MAD (96 atoms): 142 s on 8 vCPUs (AMD EPYC).", "LDA relaxations and responses to fields and strains, for 2 phases, in our DFT code (96 atoms): 2,022 s on 16 vCPUs (AMD EPYC 9755).", "HSE06 single points in our DFT code, with a search for lower electronic states (96 atoms): 936 s on 16 vCPUs (AMD EPYC)."]}